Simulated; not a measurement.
{"material": "amorphous SiO₂/largely crystalline HfO₂ with an oxide layer of 75% Ga and 25% Be", "family": "dipole layers between amorphous silica and largely crystalline hafnia", "design": {"dopant": "Be", "codopant": "Ga", "share": 75}, "added_cations_1e14_per_cm2": {"Be": 1.81, "Ga": 5.44}, "method": "Learned potentials made this structure. NEP89 quenched the two films, and PET-MAD relaxed them, and then, with every mass set to 25 u, melted the middle of the stack at 5000 K, held it at 3200 K for 4.5 ps, cooled it to 1400 K in 9 ps and then to 100 K, and relaxed it. r²SCAN at 500 eV (PAW, Γ point, dipole correction) then relaxed it for up to 12 steps, towards 0.12 eV/Å. Atoms tagged 0 stayed where the potentials put them, and those tagged 2 moved as one body. The undoped stacks' and crystalline oxides' values were calculated beforehand in the DFT code, with the same PAW files. A threshold shift is the vacuum step of a blank, which is the same stack with a layer of HfO₂, less this stack's.", "check_against_measurements": "This method missed its check: for six elements, differences between mean shifts were 0.32 V off, where 0.25 was allowed and predicting no change gives 0.44. That supports a large change's direction, and not its size. The other quantities are unchecked. No measured shift was compared for Be. No measured shift was compared for Ga.", "limits": "There is no silicon channel, gate metal or fixed charge, and the layer was put at the interface by hand. The potentials have no explicit long-range electrostatics. PET-MAD's energies favour large dipoles more than r²SCAN's do, so it probably exaggerates differences between layers. The slab's free faces can set its gap. The melt's height is fixed by an assumed volume for each oxide, which the added thickness mostly repeats.", "note": "This is one small glass. Its step scatters from glass to glass by 0.6 to 1.2 V, depending on the layer, so only the mean of many is a prediction. A state's shares are as the DFT code divides it among the atoms, and another division would give other shares.", "zero_of_the_shifts": "The blank only adds HfO₂ to HfO₂, which should shift nothing, yet its vacuum step lies 0.26 ± 0.05 V from that of the stack with no layer, for an unknown cause. So the zero of these shifts is unsure by about that much, and those from the blank were mostly more negative than the measured ones.", "threshold_shift_of_all_cells_V": {"mean": 0.163, "standard_error": 0.08, "cells": 128, "mean_from_the_stack_with_no_layer": 0.428}, "r2SCAN": {"vacuum_step_hafnia_less_silica_eV": -1.872, "slab_gap_eV": 3.54, "highest_filled_state_shares": {"Si": 0.01, "O": 0.95, "Hf": 0.03, "Be": 0.0, "Ga": 0.01}, "lowest_empty_state_shares": {"Si": 0.0, "O": 0.45, "Hf": 0.38, "Be": 0.0, "Ga": 0.16}, "threshold_shift_V": 0.094, "largest_force_left_eV_per_angstrom": 0.049, "dopants": {"Be": {"effective_coordination_number": 3.43, "oxygen_bond_angstrom": 1.593, "share_of_its_oxygens_on_Si": 0.17, "share_of_its_oxygens_on_Hf": 0.67}, "Ga": {"effective_coordination_number": 4.06, "oxygen_bond_angstrom": 1.871, "share_of_its_oxygens_on_Si": 0.22, "share_of_its_oxygens_on_Hf": 0.74}}, "Si_O_Si_bridges": 45, "oxygens_on_one_Si": 6, "O_O_bonds": 0}, "structure_from_the_learned_potentials": {"cell_angstrom": [10.5, 10.5, 28.0], "elements": "Si O O Si O O O O O O O O O O Si O O O O Si O Si O Si O O O Si O O Si O Si Si O O O O O Si O O Si Si Si Si Si O O O O O O Si Si O O O Si Si Si Si O O O O O O Si Si O O O O O Hf O O Hf Hf O O O Hf Hf O Hf O Hf O O Hf O O O O O O O O O O Hf Hf O Hf O Hf Hf Hf O O Hf O O O O O O O O Hf O O O O O O Hf O O Hf O Hf Hf O Hf O Hf Hf Hf O O O Be Ga O O O O O O Ga Ga O Ga Be O Ga O O O Ga", "tags": "0110000011001011011111110101001001100110111010111110011011000011000001101222211212122212221112222212212111211111211122111211212112221111222121221111111111111111111", "positions_angstrom": [[5.218, 5.362, 7.822], [1.935, 7.417, 12.083], [8.095, 3.669, 8.746], [4.324, 3.213, 5.933], [1.137, 1.319, 5.749], [6.629, 0.207, 5.951], [0.399, 10.289, 7.903], [4.559, 6.758, 7.263], [4.695, 3.111, 11.895], [1.509, 10.035, 11.565], [2.836, 3.386, 5.291], [2.194, 7.564, 6.479], [0.949, 8.262, 9.73], [7.838, 1.337, 8.069], [1.418, 3.14, 9.208], [0.152, 4.155, 9.408], [4.456, 1.588, 6.062], [8.439, 5.885, 9.78], [5.065, 8.488, 12.761], [9.857, 4.138, 14.085], [5.651, 5.438, 9.367], [4.333, 9.899, 9.25], [3.469, 0.459, 10.108], [6.206, 2.919, 11.472], [0.028, 6.51, 5.33], [9.247, 0.329, 12.279], [10.154, 7.907, 7.484], [1.017, 8.493, 11.348], [5.563, 3.87, 5.057], [4.366, 4.037, 7.356], [2.112, 0.868, 10.902], [4.326, 9.26, 6.11], [7.028, 4.199, 5.759], [9.238, 4.775, 8.874], [9.992, 8.396, 11.938], [3.38, 8.829, 8.475], [7.637, 2.713, 5.967], [5.296, 9.032, 10.182], [8.776, 2.116, 10.636], [1.472, 2.885, 6.028], [2.954, 4.668, 12.696], [6.513, 6.916, 11.256], [6.015, 8.433, 11.49], [0.607, 7.782, 6.161], [3.133, 3.392, 11.671], [0.201, 0.11, 6.282], [8.933, 9.499, 11.376], [6.95, 4.359, 11.383], [9.191, 9.488, 9.73], [9.332, 2.778, 13.334], [8.951, 7.122, 17.283], [1.792, 2.91, 7.619], [9.182, 0.542, 5.97], [6.919, 5.647, 10.397], [7.765, 2.243, 9.369], [9.522, 5.233, 7.38], [6.272, 2.208, 10.008], [1.143, 1.667, 9.853], [10.381, 8.952, 8.716], [7.81, 1.194, 6.467], [5.103, 0.162, 6.503], [3.623, 8.076, 7.05], [2.634, 3.771, 10.151], [0.094, 4.896, 12.853], [5.194, 0.178, 8.111], [0.514, 9.245, 5.446], [6.644, 5.122, 7.054], [0.252, 3.848, 5.554], [9.777, 5.136, 5.793], [8.632, 1.818, 12.253], [2.406, 1.989, 12.058], [8.309, 4.967, 5.071], [4.117, 1.07, 14.818], [5.44, 8.423, 21.118], [5.441, 5.704, 20.934], [1.943, 6.958, 22.516], [1.942, 5.705, 20.934], [7.395, 1.844, 18.682], [5.46, 8.281, 14.686], [5.438, 1.703, 22.507], [5.376, 7.569, 17.36], [3.688, 0.41, 22.872], [3.605, 7.06, 19.07], [7.189, 9.54, 21.404], [0.19, 4.296, 21.422], [1.937, 3.178, 21.125], [5.424, 6.03, 18.83], [7.186, 2.85, 22.941], [8.937, 1.703, 22.51], [8.94, 3.181, 21.129], [2.46, 1.727, 16.969], [6.008, 1.003, 15.38], [7.168, 4.59, 19.294], [7.189, 8.104, 22.938], [1.933, 0.454, 20.921], [8.944, 5.709, 20.94], [8.936, 0.456, 20.921], [1.942, 8.425, 21.118], [8.926, 4.313, 17.417], [0.187, 2.849, 22.943], [5.438, 0.452, 20.92], [3.333, 3.846, 15.523], [3.69, 4.293, 21.414], [1.964, 0.699, 18.682], [0.175, 4.558, 19.304], [8.912, 5.808, 18.873], [3.691, 8.106, 22.936], [1.904, 5.918, 18.846], [7.066, 3.393, 17.385], [3.699, 3.31, 17.552], [5.111, 6.316, 14.474], [1.743, 4.464, 17.314], [5.44, 6.956, 22.517], [5.431, 4.653, 17.33], [1.998, 7.281, 17.13], [3.665, 1.843, 19.141], [7.186, 0.408, 22.877], [3.693, 5.661, 22.889], [7.205, 7.088, 19.044], [7.171, 9.825, 19.289], [1.609, 9.924, 17.034], [3.691, 9.541, 21.4], [6.538, 9.973, 14.411], [2.03, 5.911, 14.774], [7.191, 5.662, 22.894], [0.219, 7.103, 19.021], [8.941, 8.427, 21.126], [0.253, 9.867, 19.258], [8.965, 0.572, 18.836], [5.44, 3.177, 21.122], [0.198, 5.662, 22.897], [1.936, 1.703, 22.508], [8.762, 5.194, 14.669], [5.457, 0.701, 18.764], [7.227, 8.48, 17.526], [3.625, 4.555, 19.23], [0.192, 9.543, 21.402], [0.185, 0.408, 22.877], [8.943, 6.96, 22.522], [0.155, 8.49, 17.526], [7.189, 4.295, 21.419], [3.718, 9.823, 18.858], [3.688, 2.85, 22.938], [0.195, 8.106, 22.936], [1.808, 4.372, 15.646], [8.902, 6.84, 15.37], [0.371, 3.726, 15.354], [7.354, 2.474, 15.69], [3.773, 8.994, 15.79], [7.392, 9.254, 11.657], [0.062, 1.834, 18.329], [0.099, 7.701, 15.488], [0.097, 3.515, 17.524], [2.936, 0.227, 15.852], [7.332, 7.789, 15.51], [1.526, 5.905, 12.913], [1.474, 7.032, 15.666], [6.027, 10.205, 17.049], [3.653, 8.324, 17.602], [8.979, 9.736, 17.337], [7.008, 1.985, 12.543], [5.308, 2.106, 17.25], [3.87, 5.128, 14.389]]}, "structure_after_r2SCAN": {"cell_angstrom": [10.5, 10.5, 28.0], "elements": "Si O O Si O O O O O O O O O O Si O O O O Si O Si O Si O O O Si O O Si O Si Si O O O O O Si O O Si Si Si Si Si O O O O O O Si Si O O O Si Si Si Si O O O O O O Si Si O O O O O Hf O O Hf Hf O O O Hf Hf O Hf O Hf O O Hf O O O O O O O O O O Hf Hf O Hf O Hf Hf Hf O O Hf O O O O O O O O Hf O O O O O O Hf O O Hf O Hf Hf O Hf O Hf Hf Hf O O O Be Ga O O O O O O Ga Ga O Ga Be O Ga O O O Ga", "tags": "0110000011001011011111110101001001100110111010111110011011000011000001101222211212122212221112222212212111211111211122111211212112221111222121221111111111111111111", "positions_angstrom": [[5.218, 5.362, 7.822], [1.94, 7.413, 12.061], [8.087, 3.663, 8.762], [4.324, 3.213, 5.933], [1.137, 1.319, 5.749], [6.629, 0.207, 5.951], [0.399, 10.289, 7.903], [4.559, 6.758, 7.263], [4.698, 3.044, 11.89], [1.482, 10.027, 11.583], [2.836, 3.386, 5.291], [2.194, 7.564, 6.479], [0.96, 8.274, 9.722], [7.838, 1.337, 8.069], [1.411, 3.101, 9.194], [0.149, 4.118, 9.408], [4.456, 1.588, 6.062], [8.45, 5.862, 9.788], [4.973, 8.425, 12.636], [9.881, 4.07, 13.926], [5.655, 5.402, 9.367], [4.349, 9.88, 9.24], [3.49, 0.406, 10.146], [6.207, 2.874, 11.458], [0.028, 6.51, 5.33], [9.222, 0.247, 12.267], [10.154, 7.907, 7.484], [1.011, 8.485, 11.338], [5.563, 3.87, 5.057], [4.366, 4.037, 7.356], [2.114, 0.835, 10.892], [4.326, 9.26, 6.11], [7.028, 4.199, 5.759], [9.244, 4.758, 8.871], [9.985, 8.334, 11.912], [3.38, 8.829, 8.475], [7.637, 2.713, 5.967], [5.358, 8.985, 10.091], [8.774, 2.045, 10.609], [1.472, 2.885, 6.028], [2.991, 4.675, 12.541], [6.511, 6.854, 11.262], [6.0, 8.372, 11.424], [0.607, 7.782, 6.161], [3.151, 3.346, 11.601], [0.201, 0.11, 6.282], [8.912, 9.427, 11.355], [6.961, 4.306, 11.379], [9.174, 9.45, 9.717], [9.356, 2.688, 13.256], [8.956, 7.03, 17.054], [1.792, 2.91, 7.619], [9.182, 0.542, 5.97], [6.928, 5.598, 10.391], [7.758, 2.23, 9.36], [9.522, 5.233, 7.38], [6.266, 2.18, 9.992], [1.15, 1.622, 9.834], [10.381, 8.952, 8.716], [7.81, 1.194, 6.467], [5.103, 0.162, 6.503], [3.623, 8.076, 7.05], [2.665, 3.713, 10.085], [0.149, 4.782, 12.69], [5.194, 0.178, 8.111], [0.514, 9.245, 5.446], [6.644, 5.122, 7.054], [0.252, 3.848, 5.554], [9.777, 5.136, 5.793], [8.621, 1.733, 12.21], [2.396, 1.977, 12.03], [8.309, 4.967, 5.071], [4.1, 0.944, 14.582], [5.43, 8.31, 20.865], [5.431, 5.591, 20.681], [1.933, 6.846, 22.263], [1.932, 5.592, 20.681], [7.385, 1.733, 18.433], [5.433, 8.19, 14.538], [5.428, 1.59, 22.254], [5.368, 7.473, 17.11], [3.678, 0.297, 22.619], [3.614, 6.957, 18.848], [7.179, 9.428, 21.151], [0.18, 4.183, 21.168], [1.927, 3.065, 20.872], [5.42, 5.917, 18.583], [7.177, 2.737, 22.688], [8.927, 1.59, 22.257], [8.93, 3.068, 20.876], [2.462, 1.622, 16.727], [5.994, 0.908, 15.127], [7.151, 4.48, 19.045], [7.179, 7.992, 22.685], [1.923, 0.342, 20.668], [8.934, 5.596, 20.687], [8.927, 0.343, 20.668], [1.932, 8.312, 20.864], [8.92, 4.2, 17.184], [0.178, 2.737, 22.69], [5.428, 0.339, 20.667], [3.342, 3.737, 15.294], [3.68, 4.18, 21.161], [1.947, 0.6, 18.43], [0.172, 4.443, 19.053], [8.908, 5.698, 18.624], [3.682, 7.994, 22.684], [1.905, 5.828, 18.618], [7.059, 3.288, 17.133], [3.703, 3.205, 17.316], [5.162, 6.218, 14.315], [1.77, 4.377, 17.102], [5.431, 6.844, 22.264], [5.421, 4.554, 17.075], [1.985, 7.209, 16.937], [3.652, 1.738, 18.902], [7.177, 0.296, 22.624], [3.683, 5.549, 22.636], [7.199, 6.973, 18.801], [7.161, 9.718, 19.045], [1.56, 9.847, 16.78], [3.681, 9.428, 21.147], [6.521, 9.864, 14.203], [2.05, 5.828, 14.635], [7.181, 5.549, 22.641], [0.207, 6.994, 18.797], [8.931, 8.315, 20.873], [0.245, 9.764, 19.014], [8.958, 0.482, 18.588], [5.43, 3.064, 20.869], [0.188, 5.549, 22.644], [1.927, 1.59, 22.256], [8.781, 5.133, 14.472], [5.452, 0.598, 18.512], [7.226, 8.381, 17.304], [3.634, 4.452, 18.992], [0.182, 9.43, 21.149], [0.175, 0.295, 22.624], [8.933, 6.847, 22.269], [0.139, 8.401, 17.304], [7.18, 4.182, 21.166], [3.698, 9.714, 18.614], [3.678, 2.738, 22.685], [0.185, 7.993, 22.683], [1.841, 4.31, 15.453], [8.911, 6.793, 15.132], [0.395, 3.662, 15.192], [7.371, 2.354, 15.467], [3.721, 8.881, 15.578], [7.38, 9.173, 11.638], [0.05, 1.737, 18.073], [0.111, 7.626, 15.258], [0.106, 3.421, 17.263], [2.895, 0.12, 15.599], [7.34, 7.715, 15.297], [1.535, 5.853, 12.786], [1.488, 6.982, 15.466], [6.007, 10.095, 16.808], [3.649, 8.222, 17.382], [8.963, 9.644, 17.106], [7.0, 1.916, 12.519], [5.307, 2.005, 17.006], [3.91, 5.05, 14.213]]}, "run_times": ["melt and quench of 2 cells with the learned potential PET-MAD, 64 runs (163 atoms): 2,956 to 6,486 s each on 4 vCPUs (AMD EPYC).", "r²SCAN relaxation, 128 runs (163 atoms): 114 to 1,093 s each on 16 vCPUs (AMD EPYC, Intel Xeon).", "HSE06 single point, 4 runs (163 atoms): 380 to 1,127 s each on 16 vCPUs (AMD EPYC, Intel Xeon)."]}